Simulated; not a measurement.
{"formula": "Ti2PS", "space_group": "R3m", "property": "Bader charges", "method": {"name": "r²SCAN, with Bader's analysis of the density", "program": "our DFT code", "known_error": "In our tests on over 100 crystals, our DFT code's and VASP's mean charges of an element differed by 0.01 e in the median, and by about 0.3 e at most, in perchlorates, where our DFT code's match a calculation with all the electrons."}, "notes": ["Sites are numbered by element in the order of the structure's list, and are given only where an element's atoms differ by 0.05 e or more.", "A Bader charge is not an oxidation state: in a salt it's usually smaller, and in an alloy it also counts how the atoms share the space.", "Our own script averages the atoms' charges, and gives any maximum of the density on a bond between two like atoms of a non-metal or metalloid to those atoms.", "Electrons between the atoms, as in an electride, count as an atom's unless the density has a maximum there."], "values": {"mean_charges_e": {"Ti": 1.49, "P": -1.64, "S": -1.33}, "charges_of_unlike_sites_e": {"Ti1": 1.53, "Ti2": 1.45}, "mean_basin_volumes_Å3": {"Ti": 10.0, "P": 20.5, "S": 21.2}}, "structure": {"cell": {"a": 3.441, "c": 18.063}, "sites": [["Ti", "3a", 0, 0, 0], ["Ti", "3a", 0, 0, 0.1803], ["P", "3a", 0, 0, 0.5902], ["S", "3a", 0, 0, 0.4212]], "relaxed_in": "r²SCAN", "starting_structure": "a calculated one from the Alexandria database"}, "ground_state": {"method": "r²SCAN", "program": "our DFT code", "energy_above_hull_meV_per_atom": 120, "magnetic_order": "none"}, "run_times": {"this_property": ["Our DFT code, r²SCAN single point with Bader charges (4 atoms, 4,000 k-points): 38 s on 4 vCPUs (Intel Xeon)."]}}